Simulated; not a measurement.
{"formula": "NiTh(PO4)2", "space_group": "P-3m1", "property": "magnetic ground state among collinear orders", "method": {"name": "r²SCAN+U (U = 2.4 eV on Ni)", "program": "dft", "known_error": "On oxides and halides with a U in our tests, it told rightly whether a magnet has a net moment or is an antiferromagnet in 158 of 184, missed measured ordered moments by 0.3 μB on average, and gave an order to 10 of 11 that really have none. Its competing phases and elements may have used any of our builds. Put on one zero, their energies agreed within 0.13 meV per atom in nine of ten, but about one magnetic run in fifty ended in another state."}, "notes": ["The moments are spins alone, and a site's is that within a sphere whose radius is about 0.4 of its atom's shortest bond.", "The values with spin–orbit coupling rest on a further run, with no atom moved and the spins started along c. All the others leave it out.", "In our tests on oxides of divalent Mn or Ni, the gap in r²SCAN with a U was mostly too narrow, by up to 1.8 eV.", "The nearest spins form triangles, whose three spins can't all be opposed. So a non-collinear order, which this search leaves out, may be lower."], "caution": "Some of these results are doubtful; see the notes after them.", "structure": {"cell": {"a": 5.102, "c": 6.673}, "sites": [["Ni", "1a", 0, 0, 0], ["Th", "1b", 0, 0, 0.5], ["P", "2d", "1/3", "2/3", 0.2765], ["O", "2d", "1/3", "2/3", 0.5076], ["O", "6i", 0.168, 0.832, 0.209]], "relaxed_in": "r²SCAN+U (U = 2.4 eV on Ni)", "starting_structure": "a calculated one from the Alexandria database"}, "values": {"magnetic_order": "antiferromagnetic", "kind_of_order_is_decided_in_this_method": true, "net_moment_μB_per_formula_unit": 0.0, "site_moments_μB": {"Ni": [1.75, -1.75]}, "with_spin_orbit": {"sizes_of_spin_moments_μB": {"Ni": 1.75}}, "without_it_on_the_same_k_points": {"sizes_of_spin_moments_μB": {"Ni": 1.75}}, "list_of_orders": [{"order": "the ground state's order (spins opposed in 2/3 of the Ni–Ni pairs at 5.10 Å and all at 6.67 Å)", "energy_meV_per_magnetic_atom": -0.6}, {"order": "spins opposed in 2/3 of the Ni–Ni pairs at 5.10 Å and none at 6.67 Å", "energy_meV_per_magnetic_atom": -0.6}, {"order": "parallel spins", "energy_meV_per_magnetic_atom": 0}, {"order": "spins opposed in none of the Ni–Ni pairs at 5.10 Å and all at 6.67 Å", "energy_meV_per_magnetic_atom": 0.0}]}, "ground_state": {"method": "r²SCAN+U", "program": "dft", "energy_above_hull_meV_per_atom": 38}, "notes_on_the_results": {"notes": ["By their coarse meshes of k-points, the list's energies can be several meV off.", "The lowest orders that were compared lie within 1 meV per magnetic atom of each other, so in this method the crystal would order only below about 10 K, if at all, unless other pairs of spins couple more strongly.", "Spins are opposed in 2/3 of the Ni–Ni pairs at 5.10 Å and in all at 6.67 Å. The spins form alternating (011) layers, 3.7 Å apart.", "This is the lowest state found from five collinear starts. The list's distances and energies, per Ni, are from rougher runs with fewer k-points, on the structure relaxed from parallel spins. With the full k-points, and relaxed only where that promised a gain, this state lies 0.7 meV per Ni below parallel spins. Relaxing this order promised next to no gain, so its structure is the one to which the parallel start relaxed. The list leaves out the state without moments, which lies at +2947."]}}